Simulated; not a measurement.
{"series": "Al(CH3CH(CH2)CH3)2* + RuCl2(CO)3* → Al(CH3CH(CH2)CH3)2Cl* + RuCl(CO)3* (CH3CH(CH2)CH3 is isobutyl, C4H9), on the clean faces of conductors", "what_changes": "the face", "about": "These values are gathered from the members' own records, and the series may have further members that aren't given here. A pair of members is compared in the methods that have both. The methods disagree on it if two put it in opposite orders, each by more than any stated margin, and it's otherwise too close to tell if one is within that margin. Signs are counted likewise. A percentage is null where the mean size is within the margin. Agreement between methods doesn't show that they're right.", "quantities": [{"quantity": "the reaction's energy, in eV", "methods_and_checks": ["Plane-wave PAW DFT. rev-vdW-DF2 made the structures and vibrations, from starts that learned potentials proposed, and r²SCAN+rVV10, optB88-vdW and RPBE are single points on those structures. optB88-vdW is close kin to rev-vdW-DF2, so their agreement shows little, and RPBE has no dispersion, so it binds large fragments too weakly. A star marks what is adsorbed. Each fragment is alone in its cell on a clean face, where a film that grows is crowded and rough. Energies are electronic, with no zero-point energy unless they say so. Against 9 binding energies of H, O and small molecules on Ru, Rh and Ir, derived from measurements, the mean absolute error was 0.33 eV (29% of the mean size) in rev-vdW-DF2, 0.49 (43%) in r²SCAN+rVV10, 0.33 (29%) in optB88-vdW and 0.29 (25%) in RPBE. In rev-vdW-DF2, all of them were too strong. RPBE's error is mostly that of NH₃ and two alkanes, which it binds too weakly or not at all. In rev-vdW-DF2, 7 differences between them of over 0.2 eV (0.61 on average) were 25% off, and 100% had the right sign. So rev-vdW-DF2 missed our pass mark (0.2 eV and 25%, with differences under 50% off and 85% right in sign). Trends between faces are barely tested. No measured case had a halogen, a precursor or a large ligand, or was on Mo or a compound. In all 26 whole reactions that were checked against tabulated enthalpies (of metal halides, carbonyls and RuO₄), all four methods put the way from the gaseous precursor to the film too far uphill, by a mean 1.6 to 1.9 eV a molecule (47% to 57% of the mean size). Their spread doesn't show this error, and how it's shared among the steps is unknown."], "members": [{"member": "RuAl(100)", "rev-vdW-DF2": -1.24, "r²SCAN+rVV10": -1.31, "optB88-vdW": -1.11, "RPBE": -0.8}, {"member": "RuAl(110)", "rev-vdW-DF2": -0.91, "r²SCAN+rVV10": -1.0, "optB88-vdW": -0.89, "RPBE": -0.55}], "agreement": {"margin": 0.05, "all methods but RPBE": {"on_each_member's_sign": {"agree": 2, "disagree": 0}, "on_each_pair's_order": {"agree": 1, "disagree": 0}}, "all methods": {"on_each_member's_sign": {"agree": 2, "disagree": 0}, "on_each_pair's_order": {"agree": 1, "disagree": 0}}, "r²SCAN+rVV10 against rev-vdW-DF2": {"on_each_member's_sign": {"agree": 2, "disagree": 0}, "on_each_pair's_order": {"agree": 1, "disagree": 0}, "mean_difference": -0.08, "mean_absolute_difference_as_percent_of_the_mean_size": 7.4, "mean_absolute_difference_in_changes_between_members_as_percent_of_their_mean_size": 6.1}, "optB88-vdW against rev-vdW-DF2": {"on_each_member's_sign": {"agree": 2, "disagree": 0}, "on_each_pair's_order": {"agree": 1, "disagree": 0}, "mean_difference": 0.075, "mean_absolute_difference_as_percent_of_the_mean_size": 7.0, "mean_absolute_difference_in_changes_between_members_as_percent_of_their_mean_size": 33.3}, "RPBE against rev-vdW-DF2": {"on_each_member's_sign": {"agree": 2, "disagree": 0}, "on_each_pair's_order": {"agree": 1, "disagree": 0}, "mean_difference": 0.4, "mean_absolute_difference_as_percent_of_the_mean_size": 37.2, "mean_absolute_difference_in_changes_between_members_as_percent_of_their_mean_size": 24.2}}}, {"quantity": "the barrier, as the rise from the reactants to the highest of them, the top and the products, in eV", "methods_and_checks": ["Plane-wave PAW DFT. rev-vdW-DF2 made the structures and vibrations, from starts that learned potentials proposed, and r²SCAN+rVV10, optB88-vdW and RPBE are single points on those structures. optB88-vdW is close kin to rev-vdW-DF2, so their agreement shows little, and RPBE has no dispersion, so it binds large fragments too weakly. A star marks what is adsorbed. Each fragment is alone in its cell on a clean face, where a film that grows is crowded and rough. Energies are electronic, with no zero-point energy unless they say so. Against 15 barriers of small molecules on Ru, Rh, Ir and NiAl, derived from measurements (three are those of functionals that match molecular beams, one of them RPBE), the mean absolute error was 0.41 eV (46% of the mean size) in rev-vdW-DF2, 0.50 (55%) in r²SCAN+rVV10, 0.35 (39%) in optB88-vdW and 0.16 (18%) in RPBE. On average rev-vdW-DF2 put the 7 from the gas 0.56 eV (77%) too low, the 5 splittings on the surface 0.29 eV (31%) too low and the 3 recombinations 0.28 eV (22%) too high. In rev-vdW-DF2, 29 differences between them of over 0.2 eV (0.87 on average) were 58% off, and 86% had the right sign. So rev-vdW-DF2 missed our pass mark (0.2 eV and 25%, with differences under 50% off and 85% right in sign). RPBE met it. Trends between faces are barely tested. No measured case had a halogen, a precursor or a large ligand, or was on Mo or a silicide. In all 26 whole reactions that were checked against tabulated enthalpies (of metal halides, carbonyls and RuO₄), all four methods put the way from the gaseous precursor to the film too far uphill, by a mean 1.6 to 1.9 eV a molecule (47% to 57% of the mean size). Their spread doesn't show this error, and how it's shared among the steps is unknown."], "members": [{"member": "RuAl(100)", "r²SCAN+rVV10": 0.78, "RPBE": 0.78}, {"member": "RuAl(110)", "note": "On a rigid slab the saddle has no imaginary mode, so its lowest one is left out of the rates.", "rev-vdW-DF2": 0.15, "r²SCAN+rVV10": 0.22, "optB88-vdW": 0.04, "RPBE": 0.4}]}]}